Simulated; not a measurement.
{"formula": "BiOI", "space_group": "P4/nmm", "property": "an insulator's quasiparticle gap, as photoemission measures it", "method": {"name": "G₀W₀, starting from the crystal as relaxed in r²SCAN+rVV10", "program": "dft", "settings": {"start": "PBE"}, "as_run": ["G₀W₀ from PBE, by the DFT code, on the structure that r²SCAN+rVV10 relaxed in the DFT code, with the screening's full dependence on frequency and without spin–orbit coupling or phonons."], "by_quantity": ["band gap, least direct gap: G₀W₀ from PBE"], "in_general": "One step of many-body perturbation theory corrects a starting functional's band edges for screened exchange and correlation. Excitons, phonons and spin–orbit coupling, which usually lower absorption edges, are left out. Started from r²SCAN it averaged 0.1 eV above 24 simple solids' measured gaps, and started from HSE06 0.3, scattering by 0.2. From r²SCAN, shallow filled d levels left gaps too narrow, by 1.4 eV in CuCl and 0.5 in ZnO, probably partly because our basis is incomplete. The DFT code calculates the quasiparticle levels. Our own scripts extrapolate them in plane waves and k-points, interpolate the corrections onto the crystal's denser bands, and for heavy atoms may estimate spin–orbit coupling from its effect in r²SCAN.", "caveats": ["One step of GW depends on its start. From PBE it usually leaves gaps too narrow, most with shallow filled d levels, or where it more than doubles PBE's gap."]}, "notes": ["G₀W₀ from PBE, by the DFT code, on the structure that r²SCAN+rVV10 relaxed in the DFT code, with the screening's full dependence on frequency and without spin–orbit coupling or phonons."], "caution": "Some of these results are doubtful; see the notes after them.", "structure": {"origin_choice": 2, "cell": {"a": 3.99, "c": 9.239}, "sites": [["Bi", "2c", 0.25, 0.25, 0.1319], ["O", "2a", 0.75, 0.25, 0], ["I", "2c", 0.25, 0.25, 0.6689]], "relaxed_in": "r²SCAN+rVV10", "starting_structure": "a measured one from the Crystallography Open Database"}, "values": {"band_gap_by_G₀W₀_from_PBE_in_eV": 2.59, "least_direct_gap_by_G₀W₀_from_PBE_in_eV": 2.85, "excess_of_the_least_direct_gap_over_the_band_gap_by_G₀W₀_from_PBE_in_eV": 0.26}, "notes_on_the_results": {"notes": ["Band gap by G₀W₀: 2.59 eV, indirect, from a point near k = (0.4, 0, 0.47) to Z. The least direct gap is 2.85 eV, at Z. Here k is in the reciprocal axes of the conventional cell.", "In PBE, G₀W₀'s two edge states lie 1.58 eV apart. With bare exact exchange in place of PBE's exchange and correlation they would lie 7.6 eV apart, so screening takes back 5.0 eV. The quasiparticles' weights Z are 0.76 at the top and 0.80 at the bottom.", "Convergence: 64 k-points, with the screening and the empty bands cut off at 100 eV, give an unconverged 2.43 eV. Extrapolating the mesh, from 16 and 64 points, changes that by +0.02 eV. Extrapolating the basis, by runs with harder PAW files and cutoffs of up to 260 eV on a coarser mesh, and by a remainder that is fitted to higher cutoffs in small cells, changes it by +0.13 eV. An edge lies between the mesh's points, where the correction is interpolated. The numerical error is about ±0.07 eV, mostly from the basis.", "Spin–orbit coupling narrows r²SCAN's gap by 0.41 eV."], "on_the_method": {"caveats": ["An edge lies between the mesh's points, where the correction is interpolated. The numerical error is about ±0.07 eV, mostly from the basis."], "uncertainty_of_the_calculation": {"band gap": "0.07 eV"}}}, "run_times": {"this_calculation": ["G₀W₀@PBE quasiparticle energies with their ground state, 6 runs (6 atoms): from 9 s (4 k-points, 372 bands, 100 eV screening cutoff) to 3.3 min (64 k-points, 372 bands, 100 eV screening cutoff) on 4 vCPUs (AMD EPYC), summing to 8.5 min.", "r²SCAN+rVV10 single point with band energies (6 atoms, 64 k-points, bands at 6 k-points): 6 s on 4 vCPUs (AMD EPYC).", "r²SCAN single point, 2 runs (6 atoms): 3 s (64 k-points) and 9 s (256 k-points) on 4 vCPUs (AMD EPYC).", "r²SCAN single point with band energies, 4 runs (6 atoms, 64 k-points): from 6 s (bands at 10 k-points) to 10 s (bands at 63 k-points) on 4 vCPUs (AMD EPYC), summing to 30 s.", "r²SCAN+SOC single point with band energies (6 atoms, 64 k-points, with a search for the band edges over many further k-points): 14 s on 16 vCPUs (AMD EPYC).", "Together these used 41 vCPU-minutes."]}}